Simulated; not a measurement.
{"formula": "Ta3Nb4W", "space_group": "P4/mmm", "property": "electric field gradients and quadrupole couplings", "method": {"name": "r²SCAN", "program": "dft", "known_error": "In our tests on 74 crystals, 83 quadrupole couplings of various elements lay typically 10% from the measured ones, and within 25% four times in five, though small ones can be far off."}, "notes": ["The gradients are for atoms at rest. Vzz is the tensor's principal value of largest size. A coupling is the size of eQVzz/h, for the isotope's tabulated quadrupole moment Q (Stone, IAEA, INDC(NDS)-0833, 2021). A site's number counts its element's sites in the structure's order.", "Spin–orbit coupling is left out, which can move the gradients at and beside Ta and W. In our tests it moved some heavy elements' by next to nothing, and Bi's in Bi₂Se₃ by over half.", "We haven't compared a gradient at W with measurement, so the known error doesn't cover it."], "caution": "Some of these results are doubtful; see the notes after them.", "values": {"sites": {"Ta1": {"Vzz_1e21_V_per_m2": null}, "Ta2": {"Vzz_1e21_V_per_m2": null}, "Ta3": {"Vzz_1e21_V_per_m2": 1.14, "asymmetry": 0.0, "isotope": "181Ta", "quadrupole_coupling_size_MHz": 87.5, "highest_NQR_line_MHz": 18.7}, "Nb": {"Vzz_1e21_V_per_m2": 1.69, "asymmetry": 0.98, "isotope": "93Nb", "quadrupole_coupling_size_MHz": 13.1, "highest_NQR_line_MHz": 2.0}, "W": {"Vzz_1e21_V_per_m2": -1.02, "asymmetry": 0.0}}}, "structure": {"cell": {"a": 4.641, "c": 6.57}, "sites": [["Ta", "1a", 0, 0, 0], ["Ta", "1b", 0, 0, 0.5], ["Ta", "1c", 0.5, 0.5, 0], ["Nb", "4i", 0, 0.5, 0.2546], ["W", "1d", 0.5, 0.5, 0.5]], "relaxed_in": "r²SCAN", "starting_structure": "a calculated one from the Alexandria database"}, "ground_state": {"method": "r²SCAN", "program": "dft", "energy_above_hull_meV_per_atom": 32, "magnetic_order": "none"}, "notes_on_the_results": {"notes": ["In 10²¹ V/m², Vzz comes out as +0.68 (asymmetry 0.00) at Ta1 and −0.04 (asymmetry 0.00) at Ta2. That isn't given as a value, since it changes much with the k-points.", "At Nb, a coarser mesh of k-points changes the gradient by 6%.", "By Löwdin's projections, Nb's d orbitals hold 4.41 electrons, and dxy + dx²−y² − (dxz + dyz)/2 − dz² is −0.02, with z along the axis of Vzz. These counts move charge from anions to cations, so they compare only between sites with like neighbours, and to about 0.03 electron. A positive imbalance makes Vzz more positive, but uneven p orbitals, which aren't counted, often outweigh it.", "At Ta3 and W, a coarser mesh of k-points may change the gradient by up to a quarter, or by 0.04 × 10²¹ V/m² where it is small.", "Where the asymmetry is near 1, Vzz's sign and axis say little."]}, "run_times": {"this_property": ["r²SCAN single point with electric field gradients (8 atoms, 2,704 k-points): 12 s on 16 vCPUs (AMD EPYC).", "r²SCAN single point with electric field gradients (8 atoms, 1,372 k-points): 20 s on 4 vCPUs (AMD EPYC).", "r²SCAN single point (8 atoms, 640 k-points): 20 s on 4 vCPUs (AMD EPYC).", "Together these used 5.9 vCPU-minutes."]}}